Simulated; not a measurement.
{"formula": "NaMn5Cl12", "space_group": "C2/m", "property": "band gap", "method": {"name": "HSE06, without phonons or spin–orbit coupling", "program": "dft", "known_error": "We have no test on such magnets, and in our tests on 44 magnetic insulators of 3d metals HSE06 missed the measured gap by 0.7 eV on average."}, "notes": ["Those differ slightly, which adds to the error of any difference between the runs, and can by itself fail a check.", "Whether the gap is direct is left open, since the calculated cell is nearly 3 copies of a smaller one, whose bands it folds together.", "HSE06 can hold up moments and open a false gap in a compound that is really a metal, as many with one d electron or a mixed valence are.", "The remaining notes are on the crystal's structure and ground state.", "r²SCAN+U+rVV10 can choose the wrong magnetic order, or give one to a crystal that really has none."], "caution": "The crystal's structure or ground state is in some doubt; see the notes after the results.", "structure": {"cell": {"a": 6.383, "b": 11.152, "c": 11.777, "beta": 80.23}, "sites": [["Na", "2a", 0, 0, 0], ["Mn", "2d", 0, 0.5, 0.5], ["Mn", "4g", 0, 0.3349, 0], ["Mn", "4h", 0, 0.1664, 0.5], ["Cl", "4i", 0.1283, 0, 0.6204], ["Cl", "4i", 0.3224, 0, 0.1223], ["Cl", "8j", 0.1292, 0.3334, 0.6189], ["Cl", "8j", 0.227, 0.1807, 0.8805]], "relaxed_in": "r²SCAN+U+rVV10 (U = 1.7 eV on Mn)", "starting_structure": "a calculated one from the Alexandria database"}, "values": {"band_gap_eV": 0.56, "gap_type": null, "least_direct_gap_eV": null, "sizes_of_the_largest_moments_within_atomic_spheres_μB": {"Mn": 4.51}}, "ground_state": {"method": "r²SCAN+U+rVV10", "program": "dft", "energy_above_hull_meV_per_atom": 10, "band_gap_eV": 0.16, "magnetic_order": "ferromagnetic", "kind_of_order_is_decided_in_this_method": false}, "notes_on_the_results": {"notes": ["The remaining notes are on the crystal's structure and ground state.", "A distortion to a lower symmetry strains the crystal by up to 1.2% and shifts atoms by up to 0.07 Å, which is averaged out in the structure that is given."]}, "run_times": {"this_property": ["HSE06 single point with band energies, 2 runs (18 atoms, 24 k-points, spin-polarised): 1.7 min (bands at 10 k-points) and 2.3 min (bands at 14 k-points) on 16 vCPUs (AMD EPYC).", "PBEsol+U single point, 2 runs (18 atoms, 12 k-points, spin-polarised): 13 to 18 s each on 4 vCPUs (Intel Xeon).", "PBEsol+U search for the lowest filling of the orbitals (18 atoms, 12 k-points, spin-polarised, light settings): 33 s on 4 vCPUs (Intel Xeon 6975P-C).", "HSE06 single point with band energies (18 atoms, 24 k-points, bands at 10 k-points, spin-polarised): 14 min on 16 vCPUs (AMD EPYC).", "Together these used 4.8 vCPU-hours."]}}